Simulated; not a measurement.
{"formula": "BaSrNi2O6", "space_group": "P-6m2", "property": "dielectric response", "method": {"name": "r²SCAN+U (U = 2.4 eV on Ni) perturbation theory, at 0 K", "program": "dft", "known_error": "In our tests against measurements, in r²SCAN without a U, electronic permittivities over 5, in transition metals' compounds, were typically 16% too high (12 crystals)."}, "notes": ["The indices and the reflectance, at normal incidence, hold well below the gap and above the vibrations, and the polarisability is by Clausius and Mossotti's relation. A single permittivity is a mean over directions, and the single index and the reflectance follow from the mean electronic permittivity. The principal indices are listed lowest first, and the birefringence is their spread.", "Tensors have x along a and y in the plane of a and b, and a Born tensor is that of the atom at its site's listed position, with a row for each direction of the field. An element's sites are numbered in the structure's order.", "The listed frequencies are harmonic, at Γ and transverse, with each degenerate set given once, and a negative one is imaginary. Stability away from Γ wasn't calculated.", "The remaining notes are on the crystal's structure and ground state.", "In a compound of low-spin Fe, Co or Ni without moments, the gap in r²SCAN+U can be too wide as well as too narrow."], "values": {"static_permittivity": null, "electronic_permittivity": 5.54, "ionic_permittivity": null, "refractive_index": 2.35, "principal_refractive_indices": [2.099, 2.099, 2.793], "birefringence": 0.695, "reflectance_below_the_gap": 0.163, "electronic_polarisability_Å3_per_formula_unit": 18.1, "static_permittivity_tensor": null, "electronic_permittivity_tensor": [[4.4, 0, 0], [0, 4.4, 0], [0, 0, 7.8]], "born_charges_e": [{"site": "Ba", "mean": 3.03, "tensor": [[3.25, 0, 0], [0, 3.25, 0], [0, 0, 2.59]]}, {"site": "Sr", "mean": 2.91, "tensor": [[3.0, 0, 0], [0, 3.0, 0], [0, 0, 2.72]]}, {"site": "Ni", "mean": 2.42, "tensor": [[1.18, 0, 0], [0, 1.18, 0], [0, 0, 4.9]]}, {"site": "O1", "mean": -1.82, "tensor": [[-1.7, 0.35, 0], [0.35, -1.3, 0], [0, 0, -2.47]]}, {"site": "O2", "mean": -1.77, "tensor": [[-1.65, 0.49, 0], [0.49, -1.09, 0], [0, 0, -2.57]]}], "infrared_active_frequencies_cm-1": [-38, 81, 117, 148, 350, 434, 489, 537, 542, 624], "permittivity_that_each_adds": null, "other_optical_frequencies_cm-1": [149, 304, 342, 437, 469, 497, 645, 664], "highest_polar_longitudinal_frequency_cm-1": 675}, "structure": {"cell": {"a": 5.527, "c": 4.759}, "sites": [["Ba", "1a", 0, 0, 0], ["Sr", "1d", "1/3", "2/3", 0.5], ["Ni", "2i", "2/3", "1/3", 0.2498], ["O", "3j", 0.5162, 0.4838, 0], ["O", "3k", 0.8164, 0.1836, 0.5]], "relaxed_in": "r²SCAN+U (U = 2.4 eV on Ni)", "starting_structure": "a calculated one, made by putting other elements into a structure from the Materials Project or the Crystallography Open Database and relaxing it with the learned potential PET-OMat"}, "ground_state": {"method": "r²SCAN+U", "program": "dft", "energy_above_hull_meV_per_atom": 21, "magnetic_order": "none"}, "notes_on_the_results": {"notes": ["The static permittivity is too unsure to count as a result. A vibration at Γ is imaginary, at 38i cm⁻¹, so in r²SCAN+U the crystal would distort, unless zero-point motion or heat holds it. The ions' response holds only at a minimum. Moving the atoms along the vibration at 38i cm⁻¹ would lower the space group to P3m1. From the electrons and the real vibrations alone, the static permittivity would be 13.5 in the plane of a and b and 13.3 along c, with a mean of 13.4. That leaves out a polar vibration that came out imaginary or at zero, so a real crystal's value may be far higher for a field along that vibration's dipole.", "The lowest optical vibration's kinetic energy is 49% Sr, 23% Ni and 21% O, and the highest one's 63% O and 37% Ni.", "By site, the lowest vibration's kinetic energy is 49% Sr, 23% Ni and 12% O1."]}, "run_times": {"this_property": ["r²SCAN+U DFPT Γ-point phonons, permittivity and Born charges with their ground state (10 atoms, 150 k-points, further k-points of its own for the field's response): 33 s on 16 vCPUs (AMD EPYC).", "r²SCAN+U DFPT Γ-point phonons with their ground state (10 atoms, 576 k-points): 56 s on 16 vCPUs (AMD EPYC).", "Together these used 24 vCPU-minutes."]}}